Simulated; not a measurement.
{"formula": "Ca3YPd8", "space_group": "R3m", "property": "plasma frequency and Fermi velocity", "method": {"name": "r²SCAN", "program": "The DFT code and BoltzTraP2 26.3.1", "known_error": "In our tests on 28 metals, its plasma frequencies missed the measured ones by 13% in the median and were mostly too high, most of all in the magnets Fe and FeSn, at 1.7 and 2.6 times the measured."}, "notes": ["BoltzTraP2 interpolated the bands from 663 irreducible k-points. The sums over the Fermi surface are at 300 K, without spin–orbit coupling. The plasma frequency is Drude's, unscreened. All electrons are taken to have one mean free path λ, which isn't calculated. Correlations that make electrons heavier are left out."], "structure": {"cell": {"a": 5.422, "c": 26.547}, "sites": [["Ca", "3a", 0, 0, 0], ["Ca", "3a", 0, 0, 0.1236], ["Ca", "3a", 0, 0, 0.4956], ["Y", "3a", 0, 0, 0.6222], ["Pd", "3a", 0, 0, 0.3103], ["Pd", "3a", 0, 0, 0.8103], ["Pd", "9b", 0.1658, 0.8342, 0.8947], ["Pd", "9b", 0.1676, 0.8324, 0.3925]], "relaxed_in": "r²SCAN", "starting_structure": "a calculated one from the Alexandria database"}, "values": {"plasma_frequency_eV": 3.54, "rms_fermi_velocity_1e5_m_per_s": 3.57, "resistivity_times_mean_free_path_1e-16_ohm_m2": 15.6, "lowest_plasma_frequency_eV": 3.36, "highest_plasma_frequency_eV": 3.62, "resistivity_times_mean_free_path_along_best_axis_1e-16_ohm_m2": 15.2, "resistivity_times_mean_free_path_along_worst_axis_1e-16_ohm_m2": 16.5}, "ground_state": {"method": "r²SCAN", "program": "dft", "energy_above_hull_meV_per_atom": 29, "magnetic_order": "none"}, "notes_on_the_results": {"notes": ["The plasma frequency is 3.62 eV in the ab plane and 3.36 along c, with a root mean square of 3.54. On their own k-mesh, these sums have 0.71 states per eV and atom at the Fermi level.", "The resistivity times λ is 15.2 × 10⁻¹⁶ Ω m² in the ab plane and 16.5 along c, with a harmonic mean of 15.6."]}, "run_times": {"this_property": ["r²SCAN single point with band energies, 7 runs (12 atoms, 242 k-points): from 9 s (bands at 48 k-points) to 56 s (bands at 320 k-points) on 16 vCPUs, summing to 4.3 min.", "BoltzTraP2, band interpolation and Boltzmann transport, 4 runs (12 atoms, 8 bands): from 3 s (48 irreducible k-points) to 6 s (663 irreducible k-points) on 4 vCPUs (AMD EPYC), summing to 18 s.", "Together these used 71 vCPU-minutes."]}}